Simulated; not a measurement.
{"formula": "BaSrAuAl", "space_group": "R3m", "property": "Bader charges", "method": {"name": "r²SCAN+rVV10, with Bader's analysis of the density", "program": "our DFT code", "known_error": "In our tests on over 100 crystals, our DFT code's and VASP's mean charges of an element differed by 0.01 e in the median, and by about 0.3 e at most, in perchlorates, where our DFT code's match a calculation with all the electrons."}, "notes": ["A Bader charge is not an oxidation state: in a salt it's usually smaller, and in an alloy it also counts how the atoms share the space.", "Our own script averages the atoms' charges, and gives any maximum of the density on a bond between two like atoms of a non-metal or metalloid to those atoms.", "Electrons between the atoms, as in an electride, count as an atom's unless the density has a maximum there.", "The values leave out spin–orbit coupling.", "The remaining notes are on the crystal's structure and ground state.", "r²SCAN+rVV10 can give a metal moments that are too large, or that the real one lacks, and can choose the wrong order."], "caution": "The crystal's structure or ground state is in some doubt; see the notes after the results.", "structure": {"cell": {"a": 4.526, "c": 25.309}, "sites": [["Ba", "3a", 0, 0, 0], ["Sr", "3a", 0, 0, 0.1723], ["Au", "3a", 0, 0, 0.4249], ["Al", "3a", 0, 0, 0.7567]], "relaxed_in": "r²SCAN+rVV10", "starting_structure": "a calculated one from the Alexandria database"}, "values": {"mean_charges_e": {"Ba": 0.91, "Sr": 0.92, "Au": -2.45, "Al": 0.62}, "mean_basin_volumes_Å3": {"Ba": 43.7, "Sr": 40.5, "Au": 43.0, "Al": 22.5}}, "ground_state": {"method": "r²SCAN+rVV10", "program": "our DFT code", "energy_above_hull_meV_per_atom": 64, "magnetic_order": "ferromagnetic", "kind_of_order_is_decided_in_this_method": false}, "notes_on_the_results": {"notes": ["The remaining notes are on the crystal's structure and ground state.", "The magnetic order is undecided, since no order with opposed spins was tried."]}, "run_times": {"this_property": ["Our DFT code, r²SCAN+rVV10 single point with Bader charges (4 atoms, 1,728 k-points, spin-polarised): 34 s on 16 vCPUs (AMD EPYC)."]}}